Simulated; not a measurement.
{"formula": "CdGeN2", "space_group": "I-42d", "property": "Bader charges", "method": {"name": "r²SCAN, with Bader's analysis of the density", "program": "our DFT code", "known_error": "In our tests on over 100 crystals, our DFT code's and VASP's mean charges of an element differed by 0.01 e in the median, and by about 0.3 e at most, in perchlorates, where our DFT code's match a calculation with all the electrons."}, "notes": ["A Bader charge is not an oxidation state: in a salt it's usually smaller, and in an alloy it also counts how the atoms share the space.", "Our own script averages the atoms' charges, and gives any maximum of the density on a bond between two like atoms of a non-metal or metalloid to those atoms.", "The remaining notes are on the crystal's structure and ground state.", "The gap in r²SCAN is typically 20 to 30% too narrow, by our tests."], "structure": {"cell": {"a": 4.92, "c": 8.624}, "sites": [["Cd", "4a", 0, 0, 0], ["Ge", "4b", 0, 0, 0.5], ["N", "8d", 0.3186, 0.25, 0.125]], "relaxed_in": "r²SCAN", "starting_structure": "a calculated one from the Materials Project"}, "values": {"mean_charges_e": {"Cd": 1.05, "Ge": 2.08, "N": -1.57}, "mean_basin_volumes_Å3": {"Cd": 16.1, "Ge": 8.8, "N": 13.7}}, "ground_state": {"method": "r²SCAN", "program": "our DFT code", "energy_above_hull_meV_per_atom": 10, "magnetic_order": "none"}, "notes_on_the_results": {"notes": ["The remaining notes are on the crystal's structure and ground state.", "The crystal lies 10 meV per atom above another structure of this formula, one from the Materials Project in space group Pna2_1."]}, "run_times": {"this_property": ["Our DFT code, r²SCAN single point with Bader charges (8 atoms, 432 k-points): 7 s on 4 vCPUs (AMD EPYC)."]}}